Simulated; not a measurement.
{"fragment": "Ti(NH2)Cp2", "formula": "TiC10H12N", "abbreviations": {"Cp": "cyclopentadienyl, C5H5"}, "face": "TiN(100)", "about": "Part of a network of reactions for the thermal atomic layer deposition of TiN on itself. The slab was cut from the crystal at rev-vdW-DF2's lattice (a = 4.230 Å), and is 6.4 Å thick, with its lowest 50% of atoms held and N and Ti outermost. In rev-vdW-DF2 it had the lowest surface energy of 6 endings with the film's own formula, of 6 low-index faces that aren't polar, each in its smallest cell. In rev-vdW-DF2's tests of this slab with Cl, CO and an adatom, a finer k-mesh than the energies' moved an energy of adsorption by up to 0.03 eV (1.4%), a wider cell (where the site was the same) by 0.010 eV (0.5%), and more held layers by 0.12 eV (6.2%), where the percentages are of those energies' mean size. Its low work function can bring the program's warning of density in the vacuum, but 7.5 Å more vacuum moved the energies of NH₃, NH₂ and Br by under 0.001 eV (0.1% of their binding). Vibrations are taken on a rigid slab, so by the reduced mass the stretch of a bond to one of its N, other than H's, can be a quarter or more too low.", "method": "Plane-wave PAW DFT. rev-vdW-DF2 made the structures and vibrations, from starts that learned potentials proposed, and r²SCAN+rVV10, optB88-vdW and RPBE are single points on those structures. optB88-vdW is close kin to rev-vdW-DF2, so their agreement shows little, and RPBE has no dispersion, so it binds large fragments too weakly. A star marks what is adsorbed. Each fragment is alone in its cell on a clean face, where a film that grows is crowded and rough. Energies are electronic, with no zero-point energy unless they say so. The slab is Ti60N60, with its lowest 60 atoms held, in a cell of 1.34 nm² by 25 Å, with a dipole correction. Its k-mesh is 2×2 shifted for structures and 2×2 shifted for energies, which are extrapolated from a Gaussian smearing of 0.2 eV. Each energy had a search for lower electronic states. rev-vdW-DF2's also tested for a magnet, and the other methods have spin only where it found one. Free molecules and solids were relaxed in rev-vdW-DF2 too, in cells and meshes of their own, and each method has one cutoff for them and the slab. Atoms count as bonded within 1.22 times the sum of their covalent radii plus 0.1 Å, and hollows of different stacking aren't told apart. Wavenumbers are with the slab held still, so by the reduced mass the stretch of a bond to one of its atoms is too low, by up to about half where that atom is much the lighter.", "search": "The learned potential PET-MAD relaxed 112 starts, which were made by docking it at random sites. It then tried 96 changes to the lowest. Another learned potential relaxed 144 more starts. DFT relaxed 5 of the proposed structures. Its state came from none of those searches' starts, but from a second search or a saddle's descent.", "known_errors": ["Against 9 binding energies of H, O and small molecules on Ru, Rh and Ir, derived from measurements, the mean absolute error was 0.33 eV (29% of the mean size) in rev-vdW-DF2, 0.49 (43%) in r²SCAN+rVV10, 0.33 (29%) in optB88-vdW and 0.29 (25%) in RPBE. In rev-vdW-DF2, all of them were too strong. RPBE's error is mostly that of NH₃ and two alkanes, which it binds too weakly or not at all. In rev-vdW-DF2, 7 differences between them of over 0.2 eV (0.61 on average) were 25% off, and 100% had the right sign. So rev-vdW-DF2 missed our pass mark (0.2 eV and 25%, with differences under 50% off and 85% right in sign). Trends between faces are barely tested. No measured case had a halogen, a precursor or a large ligand, or was on Mo or a compound.", "In all 26 whole reactions that were checked against tabulated enthalpies (of metal halides, carbonyls and RuO₄), all four methods put the way from the gaseous precursor to the film too far uphill, by a mean 1.6 to 1.9 eV a molecule (47% to 57% of the mean size). Their spread doesn't show this error, and how it's shared among the steps is unknown.", "A random 75 early fragments were searched again, about three times as hard and from another seed. In rev-vdW-DF2 that found a state over 0.1 eV lower (3% of a mean formation energy) in 6 of them, by at most 0.8 eV. The larger ones among them had had about 50 to 65 starts on PET-MAD, where later ones have 112."], "first_starts_that_became_something_else_on_PET-MAD": {"Ti(cyclo[CCHCHCHCH])(NH2)(Cp)* + H*": 1}, "formation_energy_eV": {"reaction": "Ti(solid) + 10 CH4(g) + NH3(g) → Ti(NH2)Cp2* + 15.5 H2(g)", "rev-vdW-DF2": 7.99, "r²SCAN+rVV10": 8.89, "optB88-vdW": 7.65, "RPBE": 11.78, "range": "4.13 eV, 45% of their mean size (1.24 eV without RPBE)", "signs": "agree"}, "in_rev-vdW-DF2": {"bonded": "Ti to 1 N and 4 Ti; C to 1 Ti; N to 1 Ti", "bonds_to_the_slab_Å": {"Ti1–N(s)": [2.02], "Ti1–Ti(s)": [2.85, 2.92, 3.14, 3.24], "C6–Ti(s)": [2.42], "N22–Ti(s)": [2.15]}, "own_bonds_Å": {"C2–C4": 1.39, "Ti1–C6": 2.43, "C4–C6": 1.47, "Ti1–H7": 1.96, "C6–C8": 1.47, "C2–C10": 1.43, "C8–C10": 1.4, "Ti1–C12": 2.38, "Ti1–C14": 2.39, "C12–C14": 1.42, "Ti1–C16": 2.37, "C14–C16": 1.43, "Ti1–C18": 2.36, "C16–C18": 1.42, "Ti1–C20": 2.38, "C12–C20": 1.42, "C18–C20": 1.44, "Ti1–N22": 2.07}, "bader_charge_e": -0.41, "bader_charges_e": {"Ti1": 1.53, "C2": -0.08, "C4": -0.11, "C6": -0.35, "C8": -0.14, "C10": -0.09, "C12": -0.12, "C14": -0.14, "C16": -0.15, "C18": -0.2, "C20": -0.2, "N22": -1.23}, "work_function_eV": {"clean": 3.18, "with_it": 3.11}, "d_band_centre_of_the_bonded_atoms_when_clean_eV": 0.79, "moment_of_the_cell_μB": 0.52, "largest_move_of_a_slab_atom_Å": 0.17, "wavenumbers_cm-1": "53 70 88 92 116 127 156 164 182 185 218 222 257 286 323 354 380 496 507 570 590 595 605 615 651 681 709 766 774 778 789 809 815 820 821 857 866 877 899 931 972 991 1033 1035 1046 1051 1080 1106 1127 1174 1226 1265 1341 1351 1370 1396 1406 1412 1444 1487 2551 3082 3084 3093 3094 3106 3118 3125 3136 3145 3347 3426", "poses_and_their_eV_above_it_on_the_structures_mesh": [["Ti to 1 N and 4 Ti; C to 1 Ti; N to 1 Ti", 0.0], ["Ti to 1 N and 4 Ti; C to 1 Ti (×2); N to 1 Ti", 0.34], ["Ti to 1 N and 4 Ti; C to 1 Ti (×2); N to 1 Ti", 0.53], ["Ti to 1 N and 1 Ti; C to 1 Ti (×2); H to 1 Ti (×2); N to 1 Ti", 0.56]], "structure_Å": "Ti1 0.00 0.00 2.07; C2 -1.79 -4.28 2.70; H3 -1.66 -5.35 2.86; C4 -0.76 -3.35 2.58; H5 0.31 -3.56 2.68; C6 -1.32 -2.01 2.37; H7 -1.02 -1.26 3.17; C8 -2.78 -2.23 2.43; H9 -3.52 -1.43 2.51; C10 -3.04 -3.59 2.63; H11 -4.02 -4.04 2.74; C12 0.86 1.39 3.80; H13 0.36 2.31 4.08; C14 0.63 0.11 4.37; H15 -0.09 -0.12 5.16; C16 1.49 -0.82 3.72; H17 1.55 -1.89 3.93; C18 2.25 -0.12 2.76; H19 3.08 -0.53 2.18; C20 1.87 1.27 2.81; H21 2.35 2.09 2.29; N22 -1.71 1.16 2.16; H23 -1.66 2.09 2.59; H24 -2.56 0.72 2.52; Ti(s) 1.29 2.02 -0.11; Ti(s) 2.04 -0.98 -0.11; Ti(s) -1.67 1.25 0.01; Ti(s) -0.95 -1.72 0.00; N(s) 0.19 0.14 0.06"}, "run_times": ["a search for a fragment's poses with the learned potential PET-MAD (144 atoms): 1,125 s on 16 vCPUs (AMD EPYC).", "relaxations with a learned potential, and not DFT (144 atoms): 25 s on one shared H100.", "rev-vdW-DF2 relaxation of a slab, 6 runs (120 to 144 atoms): 53 to 1,454 s each on 16 vCPUs (AMD EPYC, Intel Xeon).", "rev-vdW-DF2 single point on a slab, with a search for lower electronic states, 3 runs (120 to 144 atoms): 85 to 1,158 s each on 16 vCPUs (AMD EPYC, Intel Xeon).", "r²SCAN+rVV10 single point on a slab, with a search for lower electronic states, 2 runs (120 to 144 atoms): 297 to 415 s each on 16 vCPUs (AMD EPYC, Intel Xeon).", "optB88-vdW single point on a slab, with a search for lower electronic states, 2 runs (120 to 144 atoms): 63 to 416 s each on 16 vCPUs (AMD EPYC, Intel Xeon).", "RPBE single point on a slab, with a search for lower electronic states, 2 runs (120 to 144 atoms): 45 to 229 s each on 16 vCPUs (AMD EPYC, Intel Xeon).", "rev-vdW-DF2 force constants of an adsorbate by finite differences in the DFT code, 4 runs (144 atoms): 1,358 to 2,531 s each on 16 vCPUs (AMD EPYC, Intel Xeon)."]}